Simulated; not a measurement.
{"formula": "GdCd", "space_group": "Pm-3m", "property": "optical response and colour of a metal", "method": {"name": "r²SCAN", "program": "dft", "known_error": "In our tests on 21 metals, its reflectance near 633 nm missed the measured one by 4 percentage points in the median, but by 19 to 28 in copper, TiN and AuAl₂, and in an earlier test by 38 in VN."}, "notes": ["The spectrum is that of independent particles, without local fields or spin–orbit coupling. The free electrons' damping isn't calculated, but taken as 0.1 eV. The transitions between bands are smeared by 0.1 eV, and their lifetimes, which would smooth peaks and dips, are left out.", "A reflectance is a flat surface's at normal incidence, and the colour is that of its mirror reflection in daylight. They and ε are means over polarisations. The film is free-standing and has that mean ε, and the sunlight is AM1.5G. The sphere is far smaller than the wavelength, and a value for a range is a mean over photon energy. The dip is the lowest clear local minimum from 390 to 750 nm, and its place is only rough.", "These are the figures of the magnetic order that is given, and can change much with that order. The plasma energy and colour can be far off if the moments are false. r²SCAN misplaces the f levels of Gd, so the transitions from or to them are unreliable.", "The lowest plasmon is taken as the first energy at which ε₁ rises through zero with an ε₂ under 2, or under 5 if that zero is sharp. The strongest peak of energy loss can lie far higher. Over 8 eV ε₁ often grazes zero, so the plasmon can be many eV wide, and another zero could have counted. Its energy hasn't been tested against measurement.", "The remaining notes are on the crystal's structure and ground state.", "r²SCAN can choose the wrong magnetic order in a metal."], "structure": {"cell": {"a": 3.758}, "sites": [["Gd", "1a", 0, 0, 0], ["Cd", "1b", 0.5, 0.5, 0.5]], "relaxed_in": "r²SCAN", "starting_structure": "a calculated one from the Materials Project"}, "values": {"unscreened_plasma_energy_of_free_electrons_eV": 4.08, "lowest_plasmon_eV": 10.14, "interband_onset_eV": null, "reflectance_percent": {"450 nm": 43, "550 nm": 54, "633 nm": 57, "650 nm": 56}, "permittivity_at_633_nm": {"ε1": -4.1, "ε2": 18}, "dip_in_reflectance": {"wavelength_nm": 420, "reflectance_percent": 41}, "interband_ε2": {"0.5 eV": 31, "0.75 eV": 37, "1 eV": 29, "1.25 eV": 23, "1.5 eV": 18, "2 eV": 17, "3 eV": 10, "5 eV": 5.4}, "plasmonic_quality_−ε1/ε2_at_633_nm": 0.23, "colour_CIELAB": {"L*": 78, "a*": 0, "b*": 11, "C*": 11}, "sunlight_absorbed_by_an_opaque_piece_percent": 44, "daylight_through_a_10_nm_film_percent": 32, "absorption_of_a_small_sphere_in_water_um2_per_um3": {"400 to 700 nm": 22, "700 to 1350 nm": 6.7}, "mean_interband_ε2_from_800_to_2500_nm": 28}, "ground_state": {"method": "r²SCAN", "program": "dft", "energy_above_hull_meV_per_atom": 0, "magnetic_order": "ferromagnetic"}, "notes_on_the_results": {"notes": ["The mean ε₁ first rises through zero at 2.92 eV, but with an ε₂ of 9.4 that is too damped to count as a plasmon. The lowest zero that is sharp, or has little loss, is the plasmon at 10.14 eV.", "Up to 8 eV, the mean ε₂ of the transitions between bands has local peaks of 38 at 0.7 eV and 7.3 at 6.4 eV. It is already over 1 at 0.3 eV, the lowest energy that is looked at, so no onset is given. A clear window, in which it stays under 1 just above the plasmon, is looked for only where the plasmon lies under 5 eV.", "The absorption of a small sphere of it in water has no strong, clear peak between 0.5 and 5 eV, but rises to 78 μm² per μm³ by 5 eV. The sphere's plasmon needs ε₁ near −3.5 and a small ε₂."]}, "run_times": {"this_property": ["r²SCAN single point with independent-particle optics (2 atoms, 6,912 k-points, 28 empty bands, spin-polarised): 5.3 min on 4 vCPUs (AMD EPYC)."]}}